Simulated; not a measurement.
{"formula": "AlRhO3", "space_group": "P6_3/mmc", "property": "orbital make-up of the electronic states", "method": {"name": "r²SCAN, with Löwdin's projections of the states", "program": "our DFT code", "known_error": "In our tests on 61 crystals, our DFT code and VASP agreed within 0.05 eV on a centre and 1 point on a share nine times in ten, but another choice of orbitals often changes a share by 10 to 60% of itself, and typically moves a centre by 0.1 eV, or by 0.3 for an early metal's d and 0.7 for a metal's p."}, "notes": ["Our DFT code projects the states on free atoms' orbitals, made orthogonal by Löwdin's method, and our own script averages over energy, so counts and shares are approximate.", "A shell's centre is the mean energy of the middle 80% of its filled states, over all its element's atoms, and its marks are the means around their 10% and 90% points. Its count includes its share of the bonds, so a formally empty shell has one too.", "What a shell has below the lowest energy that is counted, as in the 2s bands of N, O and F, is left out, so its count can be short.", "Energies are from the valence-band top, and states are counted down to −12 eV. A shell may have gaps between its marks, so its centre is a mean and needn't be a level. Weight in a distant band can pull a mark far out, and the centre too.", "The shares of the highest filled and the lowest empty state are means over any states that are degenerate with them. Those within 0.3 eV can differ, since a flatter band nearby can outweigh that state.", "The rest of the states lies in shells that aren't named, such as most elements' outer s, or in no orbital, as between the atoms. Most metals' empty p shells aren't projected on, so their neighbours' counts and shares take in part of that weight.", "The remaining notes are on the crystal's structure and ground state.", "In our tests on compounds of Rh, Ir, Pd, Pt or Au with oxygen or a halogen, the gap in r²SCAN was typically 30 to 50% narrower than HSE06's, which may itself be too wide."], "structure": {"cell": {"a": 3.116, "c": 11.757}, "sites": [["Al", "2c", "1/3", "2/3", 0.25], ["Rh", "2a", 0, 0, 0], ["O", "2b", 0, 0, 0.25], ["O", "4f", "1/3", "2/3", 0.0861]], "relaxed_in": "r²SCAN", "starting_structure": "a calculated one from the Materials Project"}, "values": {"filled_shells": {"Al 3p": {"electrons_per_atom": 0.6, "centre_eV": -6.11, "lower_mark_eV": -7.8, "upper_mark_eV": -3.8}, "Rh 4d": {"electrons_per_atom": 7.3, "centre_eV": -1.89, "lower_mark_eV": -6.1, "upper_mark_eV": -0.2}, "O 2p": {"electrons_per_atom": 5.0, "centre_eV": -4.73, "lower_mark_eV": -7.1, "upper_mark_eV": -1.9}}, "shares_within_0.3_eV_of_the_valence_band_top_percent": {"Rh 4d": 73, "O 2p": 24, "the rest": 2}, "shares_within_0.3_eV_of_the_conduction_band_bottom_percent": {"Rh 4d": 61, "O 2p": 24, "Al 3p": 4, "the rest": 12}, "shares_of_the_highest_filled_state_percent": {"Rh 4d": 73, "O 2p": 21, "Al 3p": 1, "the rest": 5}, "shares_of_the_lowest_empty_state_percent": {"Rh 4d": 60, "O 2p": 21, "Al 3p": 7, "the rest": 13}}, "ground_state": {"method": "r²SCAN", "program": "our DFT code", "energy_above_hull_meV_per_atom": 39, "magnetic_order": "none"}, "notes_on_the_results": {"notes": ["The remaining notes are on the crystal's structure and ground state.", "The crystal lies 39 meV per atom above another structure of this formula, one from our own calculations in space group P6_3/mmc too but with its atoms arranged differently."]}, "run_times": {"this_property": ["Our DFT code, r²SCAN single point with density of states (10 atoms, 243 k-points, 2,205-point k-mesh for the density of states): 6 s on 16 vCPUs (AMD EPYC)."]}}